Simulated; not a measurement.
{"formula": "Sr2Mn2O5", "space_group": "Pbam", "property": "phonon spectrum", "method": {"name": "harmonic phonons by finite displacements in r²SCAN+U", "program": "The DFT code for the forces and phonopy 4.13 for the interpolation, with our own scripts for the force constants and sums", "known_error": "In our tests of r²SCAN on magnetic insulators, mostly with a U, the highest optical frequency at Γ, without any longitudinal shift, was typically 1% from the measured one and at worst 35% (17 crystals), and the entropy, which lacks the spins' part, up to 22% too low (4)."}, "notes": ["The force constants are from frozen waves at 12 distinct wavevectors, on a superlattice that is at least 11 Å across.", "The LO–TO splitting is from Born charges and ε∞ found by perturbation theory with PBEsol+U, on the crystal as relaxed in PBEsol+U, with a U of 3.9 eV on Mn, so the longitudinal modes and the highest frequency are less sure than the rest.", "The optical frequencies at Γ are without the shift of the longitudinal modes.", "The sums over the modes are given whether or not the crystal survives to each temperature, and leave out anharmonicity, thermal expansion and the spins' part.", "An instability between the calculated wavevectors could be missed, as could a weak one to a uniform strain.", "The Debye temperature is that of a Debye spectrum with the same mean frequency, and can lie far from the usual one, which rests on the sound waves.", "The dispersion's lines are in the reciprocal axes of the conventional cell, and run from Γ up to the wave that doubles the primitive cell. A point with * is interpolated, which is least sure for the lowest branches, and can make a real mode imaginary. At ζ = 0 the longitudinal modes have their shift for that direction.", "Wavevectors q are in the reciprocal axes of the conventional cell.", "The remaining notes are on the crystal's structure and ground state.", "In our tests on oxides, the gap in r²SCAN with a U missed measured ones by 0.5 eV on average, and was about as often too wide as too narrow.", "r²SCAN+U can choose the wrong magnetic order, or give one to a crystal that really has none."], "structure": {"cell": {"a": 5.519, "b": 10.772, "c": 3.815}, "sites": [["Sr", "4g", 0.2106, 0.1358, 0], ["Mn", "4h", 0.237, 0.3792, 0.5], ["O", "2b", 0, 0, 0.5], ["O", "4g", 0.2112, 0.3961, 0], ["O", "4h", 0.0318, 0.7275, 0.5]], "relaxed_in": "r²SCAN+U (U = 1.7 eV on Mn)", "starting_structure": "a measured one from the Crystallography Open Database"}, "values": {"has_imaginary_modes": false, "highest_frequency_cm-1": 734, "optical_frequencies_at_gamma_cm-1": [86, 103, 109, 113, 124, 127, 136, 138, 151, 155, 171, 186, 187, 187, 190, 190, 193, 204, 212, 222, 225, 236, 242, 245, 263, 316, 320, 324, 330, 341, 344, 344, 350, 362, 363, 366, 384, 392, 396, 421, 436, 541, 552, 554, 556, 556, 563, 563, 628, 645, 646], "highest_longitudinal_frequency_at_gamma_cm-1": 732, "frequencies_at_zone_boundary_cm-1": {"q = (0, 1/2, 0)": [56, 56, 60, 60, 93, 93, 120, 120, 125, 125, 144, 144, 157, 157, 188, 188, 191, 191, 202, 202, 217, 217, 222, 222, 236, 236, 258, 258, 318, 318, 341, 341, 342, 342, 348, 348, 362, 362, 382, 382, 411, 411, 428, 428, 545, 545, 559, 559, 560, 560, 632, 632, 658, 658], "q = (1/2, 1/2, 0)": [88, 88, 112, 112, 117, 117, 122, 122, 145, 145, 154, 154, 163, 163, 165, 165, 178, 178, 196, 196, 217, 217, 241, 241, 263, 263, 267, 267, 283, 283, 328, 328, 332, 332, 354, 354, 358, 358, 365, 365, 426, 426, 433, 433, 550, 550, 555, 555, 555, 555, 625, 625, 645, 645], "q = (0, 1/2, 1/2)": [98, 98, 110, 110, 118, 118, 139, 139, 151, 151, 160, 160, 166, 166, 188, 188, 200, 200, 208, 208, 217, 217, 245, 245, 277, 277, 296, 296, 318, 318, 322, 322, 324, 324, 356, 356, 363, 363, 419, 419, 441, 441, 480, 480, 502, 502, 543, 543, 556, 556, 686, 686, 707, 707], "q = (1/2, 0, 0)": [99, 99, 111, 111, 112, 112, 120, 120, 129, 129, 151, 151, 163, 163, 176, 176, 190, 190, 197, 197, 219, 219, 235, 235, 255, 255, 270, 270, 281, 281, 326, 326, 332, 332, 354, 354, 365, 365, 365, 365, 416, 416, 440, 440, 550, 550, 555, 555, 560, 560, 609, 609, 656, 656], "q = (0, 0, 1/2)": [102, 103, 106, 114, 120, 125, 127, 146, 148, 153, 164, 166, 169, 170, 174, 180, 181, 196, 196, 212, 227, 227, 251, 260, 268, 279, 283, 299, 309, 318, 323, 326, 327, 330, 344, 360, 363, 364, 415, 423, 434, 451, 472, 485, 501, 504, 538, 552, 554, 556, 682, 691, 703, 710], "q = (1/2, 0, 1/2)": [105, 105, 114, 114, 132, 132, 136, 136, 137, 137, 155, 155, 156, 156, 191, 191, 193, 193, 225, 225, 257, 257, 264, 264, 266, 266, 273, 273, 305, 305, 317, 317, 334, 334, 359, 359, 371, 371, 421, 421, 447, 447, 473, 473, 506, 506, 543, 543, 553, 553, 678, 678, 706, 706], "q = (1/2, 1/2, 1/2)": [110, 110, 112, 112, 124, 124, 133, 133, 136, 136, 154, 154, 161, 161, 193, 193, 211, 211, 222, 222, 230, 230, 263, 263, 275, 275, 291, 291, 296, 296, 308, 308, 345, 345, 353, 353, 373, 373, 418, 418, 450, 450, 472, 472, 506, 506, 544, 544, 552, 552, 679, 679, 705, 705]}, "dispersion_cm-1": {"(ζ, 0, 0)": {"ζ = 0": [0, 0, 0, 86, 103, 109, 113, 124, 127, 136, 141, 155, 171, 175, 186, 187, 187, 190, 190, 193, 211, 212, 222, 225, 237, 243, 245, 263, 316, 320, 324, 341, 344, 344, 350, 362, 363, 366, 384, 392, 396, 397, 429, 436, 541, 552, 554, 556, 563, 563, 574, 628, 645, 710], "ζ = 1/4*": [56, 62, 86, 101, 108, 114, 119, 125, 127, 127, 156, 161, 166, 166, 175, 177, 178, 190, 194, 206, 213, 220, 223, 232, 240, 249, 253, 263, 306, 311, 323, 334, 339, 345, 347, 358, 360, 363, 366, 384, 405, 412, 433, 439, 545, 552, 554, 557, 560, 564, 586, 634, 638, 687], "ζ = 1/2": [99, 99, 111, 111, 112, 112, 120, 120, 129, 129, 151, 151, 163, 163, 176, 176, 190, 190, 197, 197, 219, 219, 235, 235, 255, 255, 270, 270, 281, 281, 326, 326, 332, 332, 354, 354, 365, 365, 365, 365, 416, 416, 440, 440, 550, 550, 555, 555, 560, 560, 609, 609, 656, 656]}, "(0, ζ, 0)": {"ζ = 0": [0, 0, 0, 86, 103, 109, 113, 124, 127, 136, 138, 151, 155, 184, 186, 187, 187, 190, 190, 204, 204, 212, 224, 225, 236, 242, 245, 263, 316, 324, 330, 341, 344, 344, 350, 351, 362, 363, 384, 386, 396, 417, 421, 436, 541, 552, 554, 556, 563, 563, 626, 645, 646, 653], "ζ = 1/4*": [31, 31, 45, 80, 86, 115, 119, 121, 126, 129, 138, 147, 153, 170, 187, 187, 189, 193, 194, 208, 209, 212, 224, 228, 230, 240, 251, 262, 316, 322, 333, 342, 343, 346, 348, 349, 362, 363, 383, 383, 402, 418, 421, 434, 542, 549, 557, 557, 562, 562, 628, 638, 654, 656], "ζ = 1/2": [56, 56, 60, 60, 93, 93, 120, 120, 125, 125, 144, 144, 157, 157, 188, 188, 191, 191, 202, 202, 217, 217, 222, 222, 236, 236, 258, 258, 318, 318, 341, 341, 342, 342, 348, 348, 362, 362, 382, 382, 411, 411, 428, 428, 545, 545, 559, 559, 560, 560, 632, 632, 658, 658]}, "(0, 0, ζ)": {"ζ = 0": [0, 0, 0, 86, 103, 109, 113, 124, 127, 136, 138, 151, 155, 171, 186, 187, 187, 190, 193, 202, 204, 212, 222, 225, 236, 242, 245, 263, 316, 320, 324, 330, 341, 344, 345, 350, 362, 366, 384, 392, 396, 421, 421, 436, 541, 552, 554, 556, 556, 563, 628, 645, 646, 732], "ζ = 1/4": [81, 83, 102, 111, 124, 126, 130, 132, 138, 145, 146, 149, 160, 163, 184, 186, 195, 203, 204, 214, 222, 225, 231, 239, 252, 263, 269, 279, 294, 312, 317, 325, 326, 333, 336, 344, 365, 366, 396, 397, 419, 440, 451, 452, 516, 521, 551, 559, 559, 564, 669, 684, 701, 731], "ζ = 1/2": [102, 103, 106, 114, 120, 125, 127, 146, 148, 153, 164, 166, 169, 170, 174, 180, 181, 196, 196, 212, 227, 227, 251, 260, 268, 279, 283, 299, 309, 318, 323, 326, 327, 330, 344, 360, 363, 364, 415, 423, 434, 451, 472, 485, 501, 504, 538, 552, 554, 556, 682, 691, 703, 710]}}, "density_of_states": {"bin_width_cm-1": 40, "percent_of_modes": [0, 1, 8, 13, 9, 11, 7, 7, 10, 5, 5, 3, 2, 7, 3, 1, 3, 4, 0]}, "mean_frequency_cm-1": 312, "mean_frequency_by_element_cm-1": {"Sr": 143, "Mn": 293, "O": 388}, "debye_temperature_of_the_mean_frequency_K": 599, "widest_gap_cm-1": 16, "branch_groups": [{"branches": 44, "range_cm-1": [0, 485], "kinetic_energy_percent": {"O": 48, "Sr": 27, "Mn": 25}}, {"branches": 10, "range_cm-1": [501, 734], "kinetic_energy_percent": {"O": 90}}], "zero_point_energy_meV_per_atom": 58.1, "vibrational_free_energy_meV_per_atom": {"50 K": 58, "100 K": 56, "200 K": 47, "298 K": 29, "600 K": -65, "1000 K": -245}, "vibrational_entropy_J_per_K_mol_atoms": {"50 K": 1.1, "100 K": 5.0, "200 K": 13.9, "298 K": 21.3, "600 K": 36.8, "1000 K": 49.1}, "isochoric_heat_capacity_J_per_K_mol_atoms": {"50 K": 2.9, "100 K": 9.0, "200 K": 16.7, "298 K": 20.2, "600 K": 23.5, "1000 K": 24.4}, "isochoric_specific_heat_at_298_K_J_per_g_K": 0.499, "mean_on_site_force_constant_N_per_m": {"Sr": 119, "Mn": 327, "O": 168}, "rms_displacement_along_one_axis_at_298_K_Å": {"Sr": 0.074, "Mn": 0.058, "O": 0.084}, "rms_displacement_along_one_axis_at_0_K_Å": {"Sr": 0.039, "Mn": 0.036, "O": 0.058}, "rms_displacement_by_axis_at_298_K_Å": {"Sr": {"a": 0.079, "b": 0.075, "c": 0.069}, "Mn": {"a": 0.059, "b": 0.061, "c": 0.055}, "O": {"a": 0.088, "b": 0.088, "c": 0.076}}}, "ground_state": {"method": "r²SCAN+U", "program": "dft", "energy_above_hull_meV_per_atom": 0, "magnetic_order": "antiferromagnetic"}, "notes_on_the_results": {"notes": ["The zone's boundary is listed only where a wave doubles the cell. The softest mode there has 58% of its kinetic energy on Sr, 26% on Mn and 16% on O, and moves the atoms mostly along a. Sr moves furthest.", "The forces are those of its calculated antiferromagnetic order at 0 K."]}, "run_times": {"this_property": ["r²SCAN+U single point, 107 runs (spin-polarised): from 22 s (36 atoms, 64 k-points) to 3.9 min (72 atoms, 32 k-points) on 16 vCPUs, summing to 2.8 h.", "PBEsol+U single point, 2 runs (36 atoms, 24 k-points, spin-polarised): 14 to 18 s each on 4 vCPUs (AMD EPYC).", "PBEsol+U single point (36 atoms, 96 k-points, spin-polarised): 13 s on 16 vCPUs (AMD EPYC).", "PBEsol+U search for the lowest filling of the orbitals (36 atoms, 8 k-points, spin-polarised, light settings): 10 s on 4 vCPUs (AMD EPYC).", "PBEsol+U relaxation (36 atoms, 24 k-points, spin-polarised, 6 steps): 16 s on 16 vCPUs (AMD EPYC).", "PBEsol+U single point with band energies, 2 runs (36 atoms, 96 k-points, spin-polarised): 29 s (bands at 15 k-points) and 31 s (bands at 59 k-points) on 16 vCPUs (AMD EPYC).", "PBEsol+U DFPT permittivity and Born charges with their ground state (36 atoms, 36 k-points, 144-point k-mesh for the field's response in a reduced basis, spin-polarised): 10 min on 16 vCPUs (AMD EPYC).", "phonopy, phonon spectrum and thermal properties from given force constants (18 atoms): 9 s on 4 vCPUs (Intel Xeon).", "phonopy, phonon density of states from given force constants (18 atoms): 3 s on 4 vCPUs (Intel Xeon).", "phonopy, phonon dispersion from given force constants (18 atoms): 2 s on 4 vCPUs (Intel Xeon).", "Together these used 47 vCPU-hours."]}}